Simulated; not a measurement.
{"formula": "Ag3CrO4Cl", "space_group": "P4/nmm", "property": "electronic permittivity and Born charges", "method": {"name": "HSE06 perturbation theory, with the ions held, on the structure from r²SCAN", "program": "dft", "known_error": "In our tests of HSE06 on 19 crystals without moments, the electronic permittivity was typically 2% from the measured one, and at worst 35% too low."}, "notes": ["The indices and the reflectance, at normal incidence, hold well below the gap and above the vibrations, and the polarisability is by Clausius and Mossotti's relation. A single permittivity is a mean over directions, and the single index and the reflectance follow from the mean electronic permittivity. The principal indices are listed lowest first, and the birefringence is their spread.", "Tensors have x along a and y in the plane of a and b, and a Born tensor is that of the atom at its site's listed position, with a row for each direction of the field. An element's sites are numbered in the structure's order.", "The remaining notes are on the crystal's structure and ground state.", "The gap in r²SCAN is typically 20 to 30% too narrow, by our tests."], "caution": "Some of these results are doubtful; see the notes after them.", "values": {"electronic_permittivity": 4.67, "refractive_index": 2.16, "principal_refractive_indices": [2.141, 2.173, 2.173], "birefringence": 0.032, "reflectance_below_the_gap": 0.135, "electronic_polarisability_Å3_per_formula_unit": 18.7, "electronic_permittivity_tensor": [[4.72, 0, 0], [0, 4.72, 0], [0, 0, 4.58]], "born_charges_e": [{"site": "Ag1", "mean": 1.35, "tensor": [[1.36, 0, 0], [0, 1.36, 0], [0, 0, 1.31]]}, {"site": "Ag2", "mean": 1.44, "tensor": [[1.42, -0.03, -0.13], [-0.03, 1.42, -0.13], [0.23, 0.23, 1.47]]}, {"site": "Cr", "mean": 3.98, "tensor": [[3.96, 0, 0], [0, 3.96, 0], [0, 0, 4.02]]}, {"site": "Cl", "mean": -1.21, "tensor": [[-1.25, 0, 0], [0, -1.25, 0], [0, 0, -1.14]]}, {"site": "O", "mean": -1.75, "tensor": [[-0.75, 0, 0], [0, -2.71, -1.62], [0, -1.28, -1.78]]}]}, "structure": {"origin_choice": 2, "cell": {"a": 7.356, "c": 5.266}, "sites": [["Ag", "2c", 0.25, 0.25, 0.383], ["Ag", "4d", 0, 0, 0], ["Cr", "2b", 0.75, 0.25, 0.5], ["Cl", "2c", 0.25, 0.25, 0.8615], ["O", "8i", 0.25, 0.5691, 0.3123]], "relaxed_in": "r²SCAN", "starting_structure": "a measured one from the Crystallography Open Database"}, "ground_state": {"method": "r²SCAN", "program": "dft", "energy_above_hull_meV_per_atom": 4, "magnetic_order": "none"}, "notes_on_the_results": {"notes": ["Where the gap without exact exchange is narrow or closed, as it is here, HSE06's electronic permittivity can be far off.", "The structure's stability wasn't tested in HSE06. In r²SCAN a vibration at Γ is imaginary, at 51i cm⁻¹."]}, "run_times": {"this_property": ["HSE06 single point (18 atoms, 16 k-points): 39 s on 16 vCPUs (Intel Xeon).", "HSE06 DFPT permittivity and Born charges with their ground state (18 atoms, 16 k-points, further k-points of its own for the field's response): 73 s on 16 vCPUs (AMD EPYC).", "Together these used 30 vCPU-minutes."]}}